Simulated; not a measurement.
{"formula": "Mg4SnS6", "space_group": "Cc", "property": "band gap", "method": {"name": "HSE06, without phonons or spin–orbit coupling, but for the values that name the coupling", "program": "dft", "known_error": "In our tests on 150 semiconductors to which it gave 1 to 4 eV, HSE06 missed the measured gap by 0.3 eV on average, and was up to about 1 eV too narrow in ionic ones."}, "notes": ["HSE06's band edges were sought on its k-mesh, at points where the ground state's bands lie at or near their edges, and where its own levels pointed to a narrower gap. So a place that symmetry doesn't fix is usually taken from those bands, and is only rough.", "The change that spin–orbit coupling makes to the gap is from HSE06 made self-consistent with it.", "Coordinates of k are in the reciprocal axes of the conventional cell."], "values": {"band_gap_eV": 3.43, "gap_type": "indirect, but nearly direct", "valence_top_at": "near k = (0.26, 0, −0.03)", "conduction_bottom_at": "Γ", "least_direct_gap_eV": 3.45, "least_direct_gap_at": "Γ", "band_gap_with_spin_orbit_eV": 3.43, "least_direct_gap_with_spin_orbit_eV": 3.44}, "structure": {"cell": {"a": 11.871, "b": 7.165, "c": 12.551, "beta": 107.29}, "sites": [["Mg", "4a", 0, 0.0427, 0], ["Mg", "4a", 0.1518, 0.3853, 0.5373], ["Mg", "4a", 0.1878, 0.1742, 0.8363], ["Mg", "4a", 0.3432, 0.2374, 0.1817], ["Sn", "4a", 0.4273, 0.2707, 0.7585], ["S", "4a", 0.0393, 0.2149, 0.6472], ["S", "4a", 0.115, 0.1542, 0.3804], ["S", "4a", 0.1665, 0.2759, 0.0194], ["S", "4a", 0.3131, 0.4936, 0.3158], ["S", "4a", 0.3603, 0.2561, 0.5637], ["S", "4a", 0.3671, 0.0046, 0.3311]], "relaxed_in": "r²SCAN", "starting_structure": "a calculated one from the Alexandria database"}, "ground_state": {"method": "r²SCAN", "program": "dft", "energy_above_hull_meV_per_atom": 109, "band_gap_eV": 2.84, "band_gap_with_spin_orbit_eV": 2.83, "magnetic_order": "none"}, "notes_on_the_results": {"notes": ["At their nearest, the two edges' k-points lie 0.14 Å⁻¹ apart."]}, "run_times": {"this_property": ["HSE06 single point with band energies (22 atoms, 24 k-points, bands at 3 k-points): 34 s on 32 vCPUs (AMD EPYC).", "HSE06 single point with band energies (22 atoms, 9 k-points, bands at 1 k-point): 10 s on 16 vCPUs (AMD EPYC).", "HSE06+SOC single point with band energies (22 atoms, 9 k-points, bands at 1 k-point): 55 s on 32 vCPUs (AMD EPYC).", "Together these used 50 vCPU-minutes."]}}